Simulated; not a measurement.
{"formula": "Ti4ZnC2As", "space_group": "P-6m2", "property": "electric field gradients and quadrupole couplings", "method": {"name": "r²SCAN", "program": "dft", "known_error": "In our tests on 74 crystals, 83 quadrupole couplings of various elements lay typically 10% from the measured ones, and within 25% four times in five, though small ones can be far off."}, "notes": ["The gradients are for atoms at rest. Vzz is the tensor's principal value of largest size. A coupling is the size of eQVzz/h, for the isotope's tabulated quadrupole moment Q (Stone, IAEA, INDC(NDS)-0833, 2021). A site's number counts its element's sites in the structure's order."], "caution": "Some of these results are doubtful; see the notes after them.", "values": {"sites": {"Ti1": {"Vzz_1e21_V_per_m2": 0.5, "asymmetry": 0.0, "isotope": "49Ti", "quadrupole_coupling_size_MHz": 3.01, "highest_NQR_line_MHz": 0.644}, "Ti2": {"Vzz_1e21_V_per_m2": 2.51, "asymmetry": 0.0, "isotope": "49Ti", "quadrupole_coupling_size_MHz": 15.0, "highest_NQR_line_MHz": 3.21}, "Zn": {"Vzz_1e21_V_per_m2": -10.2, "asymmetry": 0.0, "isotope": "67Zn", "quadrupole_coupling_size_MHz": 30.1, "highest_NQR_line_MHz": 9.03}, "C": {"Vzz_1e21_V_per_m2": 0.16, "asymmetry": 0.0}, "As": {"Vzz_1e21_V_per_m2": -13.8, "asymmetry": 0.0, "Vzz_axis": "along c", "isotope": "75As", "quadrupole_coupling_size_MHz": 104, "highest_NQR_line_MHz": 52.0}}}, "structure": {"cell": {"a": 3.117, "c": 12.841}, "sites": [["Ti", "2g", 0, 0, 0.3507], ["Ti", "2h", "1/3", "2/3", 0.173], ["Zn", "1a", 0, 0, 0], ["C", "2i", "2/3", "1/3", 0.2603], ["As", "1d", "1/3", "2/3", 0.5]], "relaxed_in": "r²SCAN", "starting_structure": "a calculated one from the Open Quantum Materials Database"}, "ground_state": {"method": "r²SCAN", "program": "dft", "energy_above_hull_meV_per_atom": 104, "magnetic_order": "none"}, "notes_on_the_results": {"notes": ["By Löwdin's projections, As's p orbital along the axis of Vzz holds 1.39 electrons, and the two across it 1.18 each on average. These counts move charge from anions to cations, so they compare only between sites with like neighbours, and to about 0.03 electron. In our tests such counts followed large changes of a gradient, but not always those of about 10%.", "At Ti1, Ti2, Zn and C, a coarser mesh of k-points may change the gradient by up to a quarter, or by 0.04 × 10²¹ V/m² where it is small."]}, "run_times": {"this_property": ["r²SCAN single point with electric field gradients (8 atoms, 4,732 k-points): 24 s on 16 vCPUs (Intel Xeon).", "r²SCAN single point with electric field gradients (8 atoms, 2,000 k-points): 31 s on 4 vCPUs (Intel Xeon).", "r²SCAN single point (8 atoms, 1,024 k-points): 25 s on 4 vCPUs (Intel Xeon).", "Together these used 10 vCPU-minutes."]}}